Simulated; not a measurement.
{"film": "amorphous Ga–Zn oxide (Ga:Zn = 5:1)", "defect": "one added H", "method": "Plane-wave PAW DFT in VASP 6.6.1, with the potentials In_d, Ga_d_GW, Zn, O and H, at 450 eV, in a periodic amorphous cell of about 72 metal atoms, made self-consistent at the one k-point (¼, ¼, ¼). Each run begins with a rough one in PBEsol, which in a charged cell gives a BRMIX warning, as it starts from neutral atoms. Every run is a single point at a structure that r²SCAN relaxed in our DFT code, in a cell that a learned potential had quenched. A defect's structure is a minimum from a search about one site. It needn't be the lowest there, nor its charge the stable one. The cell has one defect for about 100 O, and a uniform background cancels any charge. Its O are matched to the perfect film's by the least movement, which also names any vacant site, and a distance from the defect is from the nearest of that site and its H. r²SCAN and LAK are meta-GGAs, and HSE06 is a screened hybrid. A shift is a core electron's binding energy, as XPS sees it, less its element's mean in the perfect cell. An initial-state shift has no hole, and is that of the depth of r²SCAN's 1s level, for the metals too. A shift with the hole comes from the cost in total energy of taking an electron from one atom's O 1s, In 3d, Ga 2p or Zn 2p shell and out of the cell, while the valence electrons relax, without spin, and the atoms and the other core electrons are held. That cost less the 1s level's depth is set against its mean over eight O, or two atoms of that metal, drawn at random from the perfect cell, and the difference is added to the initial-state shift. A defect's cell is aligned with the perfect one on the levels of the half of the atoms that lie furthest from the defect. The atoms described are any hydroxyl's O, the nearest metal to any H on metal and, where electrons are trapped, the nearby metal or pair of metals whose spheres gain most s electrons in r²SCAN. Beside an H, those must also match the metals that hold the electrons in our DFT code. If that leaves no O or no metal, the most changed one is added, which is that within 4 Å whose 1s level the defect moves most, up or down. In, Ga and Zn count as bonded to O within 2.65, 2.35 and 2.5 Å, and to H within 2.45, 2.2 and 2.25, and H to O within 1.3.", "film's_making": "The film is modelled by 8 cubic, periodic and stoichiometric cells of 174 atoms, with no surface and no hydrogen of their own. A learned potential cooled each from a melt, at 10 K/ps from 1,900 to 700 K, at no pressure. r²SCAN relaxed the cells to zero pressure, though a cube keeps a shear stress of about 1 GPa, and aged them: it put a vacancy (neutral, and +2) or a proton at each O, or a hydride beside each metal atom, relaxed, undid that and relaxed again, and kept any form that was over 0.04 eV lower with no O–O or metal–metal bond. A wider search can still find lower ones. A sputtered or ALD film isn't made so, and its structure may differ.", "known_errors": "An initial-state shift can have the wrong sign beside a defect: in our first 450 or so defects, r²SCAN's hole added 0.4 to 1.0 eV at a hydroxyl, and took 0.3 to 1.0 eV from a metal with trapped electrons, 0.2 ± 0.1 from a hydride's metal and 0.1 ± 0.2 from an O beside a vacancy. Beside a charged defect that was alone, with no free carriers, the shifts would be roughly 0.2 eV higher for each positive charge and lower for each negative one, which can be 100% of them, and that isn't added. The few drawn atoms leave the zero of the shifts with a hole unsure by about 0.04 eV, or 8% of a shift of 0.5 eV. In five defects' cells, a cutoff of 600 eV or four k-points moved r²SCAN's shifts by at most 0.01 eV, or 2% of their mean size. Between gases, such shifts were within about 5% of those of PySCF with all electrons, though each metal had only two or three gases. No larger cell was tried, and no second code has repeated a film.", "lab_check": "Against hydroxyls' measured O 1s shifts in eight crystalline hydroxides and oxyhydroxides, r²SCAN's were 14% (0.16 eV) off on average, mostly too small, which passes our bar of 25%. LAK's and HSE06's were 12% off. In amorphous InGaZnO₄, ZnGa₂O₄ and ZnAl₂O₄, seven separations of O 1s from a metal's line, less the same in that metal's own oxide, were 92% (0.23 eV) off in r²SCAN, which misses that bar, though the sources themselves scatter by 0.1 to 0.3 eV. The shifts of metal–metal bonds in GaSe and InSe had the right sign and were 33% too small, but are too few for a test. No shift at a vacancy or a hydride was checked.", "series": "XPS shifts: added H atoms in amorphous Ga–Zn oxide (Ga:Zn = 5:1)", "cell": {"name": "cell 2, site 131", "atoms_with_no_defect": "Ga60 Zn12 O102", "side_Å": 12.89, "film's_density_g/cm³": 5.2}, "charge": "+1", "hydrogen_is": "a hydroxyl", "atoms_within_4_Å_of_the_defect_or_described_below,_by_their_numbers_in_this_cell,_xyz_in_Å": "H 174: 0.00 0.00 0.00; O 109: 0.12 -0.84 -0.48; O 102: -0.75 1.47 1.27; Ga 30: -1.27 -2.11 0.03; Ga 53: 1.88 -1.70 -0.14; Zn 64: -0.60 -0.10 2.57; O 94: -1.81 -1.39 1.61; Zn 60: 0.71 0.99 -2.67; O 173: 1.90 1.77 -1.46; Ga 11: -2.33 1.98 0.33; O 103: 0.94 -2.71 1.32; O 159: 2.60 -0.77 -1.63; O 87: -2.76 1.10 -1.25; O 91: -2.35 -1.95 -1.57; O 167: 3.13 -1.31 1.22; O 169: 0.98 -0.71 3.48; O 131: -1.06 1.42 -3.35; Ga 41: -0.67 3.11 2.14; Ga 5: 1.99 -2.00 2.61; Ga 0: 3.53 0.81 -1.31; Ga 3: -3.42 -0.46 -1.90; O 166: -0.80 -3.85 -0.30", "atoms": [{"line": "O 1s of atom 109", "is": "a hydroxyl's O", "neighbours_(and_how_many_O_each_metal_has)": "Ga at 1.95 Å (4 O), Ga at 1.99 Å (5 O); H at 0.977 Å", "from_the_defect_Å": 0.98, "in_the_perfect_film": "Ga at 1.86 Å (4 O), Ga at 1.89 Å (5 O), Zn at 2.04 Å (4 O)", "moved_from_there_Å": 0.28, "initial-state_shift_in_r²SCAN_eV": 1.19, "of_which_the_change_from_the_perfect_film_eV": 1.48, "shift_with_the_hole_eV": {"r²SCAN": 1.72, "LAK": 1.85, "HSE06": 1.76}}, {"line": "Zn 2p of atom 60", "is": "the most changed metal within 4 Å", "neighbours": "O at 1.86, 1.94 and 1.95 Å; nearest metal Ga at 3.13 Å", "from_the_defect_Å": 2.93, "in_the_perfect_film": "O at 1.97, 2.04, 2.07 and 2.10 Å; nearest metal Ga at 3.11 Å", "moved_from_there_Å": 0.68, "initial-state_shift_in_r²SCAN_eV": 1.02, "of_which_the_change_from_the_perfect_film_eV": 0.86, "shift_with_the_hole_eV": {"r²SCAN": 0.97, "LAK": 0.99, "HSE06": 1.05}}], "other_atoms_within_4_Å": {"columns": "the atom (and its neighbours), its distance from the defect in Å, its initial-state shift in r²SCAN, and the change in that from the perfect film, in eV", "rows": ["O 102 (Ga2Zn) 2.08 0.37 0.27", "Ga 30 (4 O) 2.46 0.49 0.48", "Ga 53 (5 O) 2.54 0.00 0.44", "Zn 64 (4 O) 2.64 0.19 0.22", "O 94 (Ga2Zn) 2.80 0.05 0.21", "O 173 (Ga2Zn) 2.97 0.20 0.49", "Ga 11 (5 O) 3.07 0.37 0.07", "O 103 (Ga3) 3.16 -0.34 0.17", "O 159 (Ga3) 3.16 0.27 0.23", "O 87 (Ga3) 3.23 0.24 0.10", "O 91 (Ga3) 3.44 0.76 0.19", "O 167 (Ga3) 3.60 0.17 0.15", "O 169 (Ga2Zn) 3.69 -0.33 0.09", "O 131 (Ga2Zn) 3.78 0.33 0.39", "Ga 41 (4 O) 3.84 0.41 0.13", "Ga 5 (4 O) 3.85 -0.22 0.12", "Ga 0 (4 O) 3.85 -0.07 0.18", "Ga 3 (4 O) 3.94 0.28 0.08", "O 166 (Ga3) 3.94 -0.11 0.16"]}, "initial-state_shifts_in_r²SCAN_of_the_cell's_101_O_other_than_a_hydroxyl's": {"mean_change_from_the_perfect_film_of_the_11_within_4_Å_eV": 0.22, "greatest_eV": {"here": 0.86, "at_the_same_sites_in_the_perfect_film": 0.72}, "number_over_+0.8_eV": {"here": 1, "at_the_same_sites_in_the_perfect_film": 0}}, "rough_addition_to_the_shifts_beside_the_defect_if_it_were_alone,_with_no_background_or_free_carriers,_as_a_point_charge_in_the_film's_calculated_static_permittivity_eV": 0.23, "mean_seconds_for_one_hole_on_16_vCPUs,_with_the_last_two_starting_from_r²SCAN's_orbitals": {"the start in PBEsol": 276, "r²SCAN": 334, "LAK": 336, "HSE06": 2760}, "run_times": ["r²SCAN ground state, with core levels and field gradients, in VASP, 2 runs (174 to 175 atoms): 487 to 493 s each on 16 vCPUs (Intel Xeon).", "single points with a core hole in r²SCAN, then LAK, then HSE06, in VASP, 2 runs (175 atoms): 3,487 to 3,930 s each on 16 vCPUs (AMD EPYC, Intel Xeon).", "LAK ground state, with core levels and field gradients, in VASP (175 atoms): 766 s on 16 vCPUs (AMD EPYC).", "HSE06 ground state, with core levels and field gradients, in VASP (175 atoms): 3,177 s on 16 vCPUs (Intel Xeon)."]}